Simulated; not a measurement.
{"formula": "Rb2NpSnSe4", "space_group": "P2/m", "property": "effective masses", "method": {"name": "r²SCAN+rVV10 without spin–orbit coupling or phonons, as the bare bands' conductivity masses, averaged over each edge's carriers at 300 K", "program": "The DFT code and BoltzTraP2 26.3.1", "known_error": "We have no test on magnets or on bands as narrow as its electrons', whose masses depend strongly on the functional, and whose real carriers often hop as small polarons."}, "notes": ["A carrier's mass is the harmonic mean over directions.", "The distance to the next band is the least at one k-point, among the states within 0.1 eV of the edge.", "The moments are held in their order, which a real crystal may have lost at 300 K. Another order, even of nearly the same energy, can halve or double a heavy mass.", "Values are capped at 50 mₑ. A heavier mass is only rough, and the interpolation's noise can make it far too light.", "In reality an actinide's 5f bands are much changed by spin–orbit coupling and by correlation, which are left out, so the figures for any edge that is made of them are only a rough guide.", "The remaining notes are on the crystal's structure and ground state.", "A partly filled 5f shell has several states in r²SCAN, and a calculation can end in one that is up to 0.1 eV per atom above the lowest, with another gap and another ranking of the magnetic orders.", "The ground state's moments on neptunium are the spins alone, without the orbital moments that spin–orbit coupling brings. The real moments on neptunium, and their order, may be quite different, or they may vanish.", "r²SCAN puts the filled 5f levels of neptunium too high and the empty ones too low, so the real gap may be much wider than r²SCAN's.", "r²SCAN+rVV10 can choose the wrong magnetic order, or give one to a crystal that really has none."], "caution": "Some of these results are doubtful; see the notes after them.", "values": {"electron_mass_mₑ": 6.4, "electron_masses_by_direction_mₑ": {"along b": 3.6, "at 2° from a": 5.5, "at 2° from the normal to the ab plane": "over 50"}, "electron_density_of_states_mass_mₑ": 9.4, "effective_density_of_conduction_states_at_300_K_per_cm3": 7.2e+20, "distance_to_the_next_conduction_band_of_its_spin_eV": 0.0, "hole_mass_mₑ": 0.82, "hole_masses_by_direction_mₑ": {"at 7° from a": 0.38, "along b": 1.4, "at 7° from the normal to the ab plane": 3.3}, "hole_density_of_states_mass_mₑ": 1.1, "effective_density_of_valence_states_at_300_K_per_cm3": 2.8e+19, "distance_to_the_next_valence_band_of_its_spin_eV": 0.4}, "structure": {"cell": {"a": 7.55, "b": 4.288, "c": 8.127, "beta": 107.08}, "sites": [["Rb", "1a", 0, 0, 0], ["Rb", "1e", 0.5, 0.5, 0], ["Np", "1f", 0, 0.5, 0.5], ["Sn", "1g", 0.5, 0, 0.5], ["Se", "2m", 0.2209, 0, 0.6959], ["Se", "2n", 0.2488, 0.5, 0.3031]], "relaxed_in": "r²SCAN+rVV10", "starting_structure": "a calculated one from the Alexandria database"}, "ground_state": {"method": "r²SCAN+rVV10", "program": "dft", "energy_above_hull_meV_per_atom": 23, "magnetic_order": "antiferromagnetic"}, "notes_on_the_results": {"notes": ["Electrons: 3.65 mₑ along b, 5.54 at 2° from a and 82 at 2° from the normal to the ab plane, with a harmonic mean of 6.43. Their density-of-states mass, with all bands and valleys, is 9.40 mₑ. At the edge's own wavevector, the next band of its spin lies 0.14 eV higher. Among the states within 0.1 eV of the edge, that vertical distance falls to zero.", "HSE06 puts a band edge in another valley, so the masses may differ from these.", "The gap of these bands, 0.46 eV, is well under HSE06's, 1.04, so their edges may be other states than the real ones, or have other shapes.", "The magnetic cell is twice as large as the crystal's primitive cell. That folds the bands, so the next band can be the same one, brought from another wavevector."]}, "run_times": {"this_property": ["r²SCAN+rVV10 single point with band energies, 6 runs (16 atoms, 72 k-points, spin-polarised): from 71 s (bands at 1 k-point) to 7.8 min (bands at 320 k-points) on 16 vCPUs (Intel Xeon), summing to 24 min.", "BoltzTraP2, band interpolation and Boltzmann transport (16 atoms, 10 bands, 532 irreducible k-points): 5 s on 4 vCPUs (Intel Xeon).", "Together these used 6.4 vCPU-hours."]}}